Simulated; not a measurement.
{"formula": "NiPtGa2", "space_group": "C2/m", "property": "Bader charges", "method": {"name": "r²SCAN, with Bader's analysis of the density", "program": "our DFT code", "known_error": "In our tests on over 100 crystals, our DFT code's and VASP's mean charges of an element differed by 0.01 e in the median, and by about 0.3 e at most, in perchlorates, where our DFT code's match a calculation with all the electrons."}, "notes": ["A Bader charge is not an oxidation state: in a salt it's usually smaller, and in an alloy it also counts how the atoms share the space.", "Our own script averages the atoms' charges, and gives any maximum of the density on a bond between two like atoms of a non-metal or metalloid to those atoms.", "Electrons between the atoms, as in an electride, count as an atom's unless the density has a maximum there.", "The values leave out spin–orbit coupling."], "structure": {"cell": {"a": 13.018, "b": 2.732, "c": 7.045, "beta": 108.88}, "sites": [["Ni", "4i", 0.0712, 0, 0.1765], ["Pt", "4i", 0.233, 0, 0.7815], ["Ga", "4i", 0.3599, 0, 0.5332], ["Ga", "4i", 0.4085, 0, 0.1113]], "relaxed_in": "r²SCAN", "starting_structure": "a calculated one from the Alexandria database"}, "values": {"mean_charges_e": {"Ni": -0.25, "Pt": -0.83, "Ga": 0.54}, "mean_basin_volumes_Å3": {"Ni": 12.5, "Pt": 19.5, "Ga": 13.6}}, "ground_state": {"method": "r²SCAN", "program": "our DFT code", "energy_above_hull_meV_per_atom": 110, "magnetic_order": "none"}, "run_times": {"this_property": ["Our DFT code, r²SCAN single point with Bader charges (8 atoms, 756 k-points): 9 s on 16 vCPUs (AMD EPYC)."]}}